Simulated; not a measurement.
{"formula": "CsF", "space_group": "Fm-3m", "property": "the elastic constants, and the bulk, shear and Young's moduli", "method": {"name": "small strains, starting from the crystal as relaxed in revPBE+D3", "program": "our DFT code", "run_in": "revPBE+D3", "as_run": ["Our DFT code strained the relaxed crystal, in revPBE+D3."], "in_general": "The cell is strained slightly along each independent direction, its atoms are relaxed, and the elastic constants are read from the stresses, in the ground state's own method and magnetic order. The moduli are Hill's means for a dense polycrystal at 0 K. They say how a perfect crystal gives at first, and nothing of when it yields or breaks. Our DFT code, VASP or ABINIT gives the forces and stresses, and our own scripts fit the constants to them. Outside our DFT code they also relax the atoms, and they correct VASP's stress for its cutoff."}, "notes": ["Our DFT code strained the relaxed crystal, in revPBE+D3."], "values": {"bulk_modulus_in_GPa": 19, "shear_modulus_in_GPa": 9, "Young's_modulus_in_GPa": 24}, "structure": {"cell": {"a": 6.153}, "sites": [["Cs", "4a", 0, 0, 0], ["F", "4b", 0.5, 0.5, 0.5]], "relaxed_in": "revPBE+D3", "starting_structure": "a measured one from the Crystallography Open Database"}, "notes_on_the_results": {"notes": ["Elastic constants in GPa (atoms relaxed under strains of about 1%): C₁₁ = 35.7, C₁₂ = 10.5, C₄₄ = 7.4.", "A polycrystal, by Hill's mean: bulk modulus 18.9 GPa, shear modulus 9.2 GPa, Young's modulus 23.7 GPa, Poisson's ratio 0.29."]}, "run_times": {"this_calculation": ["Our DFT code, revPBE+D3 relaxation in a fixed cell for the elastic constants, 2 runs (2 atoms, 7×7×7 k-mesh, 1 step): 4 s each on 4 vCPUs (Intel Xeon)."]}}